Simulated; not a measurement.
{"formula": "Fe2O3", "space_group": "R-3c", "property": "the elastic constants, and the bulk, shear and Young's moduli", "method": {"name": "small strains, starting from the crystal as relaxed in vdW-DF-cx", "program": "VASP 6.6.1", "run_in": "vdW-DF-cx", "as_run": ["VASP strained the relaxed crystal, in vdW-DF-cx."], "in_general": "The cell is strained slightly along each independent direction, its atoms are relaxed, and the elastic constants are read from the stresses, in the ground state's own method and magnetic order. The moduli are Hill's means for a dense polycrystal at 0 K. They say how a perfect crystal gives at first, and nothing of when it yields or breaks. Our DFT code, VASP or ABINIT gives the forces and stresses, and our own scripts fit the constants to them. Outside our DFT code they also relax the atoms, and they correct VASP's stress for its cutoff."}, "notes": ["VASP strained the relaxed crystal, in vdW-DF-cx."], "values": {"bulk_modulus_in_GPa": 178, "shear_modulus_in_GPa": 76, "Young's_modulus_in_GPa": 200}, "structure": {"cell": {"a": 4.952, "c": 13.675}, "sites": [["Fe", "12c", 0, 0, 0.1446], ["O", "18e", 0.309, 0, 0.25]], "relaxed_in": "vdW-DF-cx", "starting_structure": "a measured one from the Crystallography Open Database"}, "notes_on_the_results": {"notes": ["Elastic constants in GPa (atoms relaxed under strains of about 1%, x along a and y in the plane of a and b): C₁₁ = 291, C₁₂ = 134, C₁₃ = 120, C₃₃ = 272, C₄₄ = 72.5, C₁₄ = 10.1.", "A polycrystal, by Hill's mean: bulk modulus 178 GPa, shear modulus 76.2 GPa, Young's modulus 200 GPa, Poisson's ratio 0.31."]}, "run_times": {"this_calculation": ["The learned potential PET-OMat, finite-difference Hessian to precondition DFT's relaxation, 5 runs (10 atoms): 8 to 10 s each on 4 vCPUs (AMD EPYC), summing to 45 s.", "VASP, vdW-DF-cx relaxation in a fixed cell for the elastic constants, 5 runs (10 atoms, 675 k-points, spin-polarised): from 5.3 min (2 steps) to 24 min (4 steps) on 16 vCPUs, summing to 85 min.", "Together these used 23 vCPU-hours."]}}